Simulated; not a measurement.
{"step": "Ta(NH2)Br* → Ta(NH)Br* + H*", "face": "ε-TaN(10-11)", "about": "Part of a network of reactions for the thermal atomic layer deposition of TaN on itself. The slab was cut from the crystal at rev-vdW-DF2's lattice (a = 5.210, c = 2.913 Å), and is 9.2 Å thick, with its lowest 58% of atoms held and N outermost. In rev-vdW-DF2 it had the lowest surface energy of 12 endings with the film's own formula, of 4 low-index faces that aren't polar, each in its smallest cell. In rev-vdW-DF2's tests of this slab with Cl, CO and an adatom, a finer k-mesh than the energies' moved an energy of adsorption by up to 0.02 eV (0.7%), a wider cell (where the site was the same) by 0.006 eV (0.3%), and more held layers by 0.03 eV (1.1%), where the percentages are of those energies' mean size. Vibrations are taken on a rigid slab, so by the reduced mass the stretch of a bond to one of its N, other than H's, can be a quarter or more too low. The film is taken to be this form of the crystal, though it may grow in another, or be amorphous.", "method": "Plane-wave PAW DFT in our DFT code. rev-vdW-DF2 made the structures and vibrations, from starts that learned potentials proposed, and r²SCAN+rVV10, optB88-vdW and RPBE are single points on those structures. optB88-vdW is close kin to rev-vdW-DF2, so their agreement shows little, and RPBE has no dispersion, so it binds large fragments too weakly. A star marks what is adsorbed. Each fragment is alone in its cell on a clean face, where a film that grows is crowded and rough. Energies are electronic, with no zero-point energy unless they say so. The slab is Ta48N48, with its lowest 56 atoms held, in a cell of 1.12 nm² by 25 Å, with a dipole correction. Its k-mesh is 2×2 shifted for structures and 3×3 shifted for energies, which are extrapolated from a Gaussian smearing of 0.2 eV. Each energy had a search for lower electronic states. rev-vdW-DF2's also tested for a magnet, and the other methods have spin only where it found one. Wavenumbers are with the slab held still, so by the reduced mass the stretch of a bond to one of its atoms is too low, by up to about half where that atom is much the lighter. Reactants and products are each at their lowest found, and apart, from runs that aren't among those timed here. Atoms count as bonded within 1.22 times the sum of their covalent radii plus 0.1 Å, and hollows of different stacking aren't told apart.", "search": "The learned potential PET-MAD began 18 scans and 40 guesses with the bonds half made, and refined the lowest, which it also tried at 24 other places. Another learned potential climbed from 32 copies of the lowest tops. DFT tried 4 of the lowest paths, and a lower one may exist. Moves between sites and conformers are taken to be faster than the step. One calculator jumped between all these structures, which is the likely cause of any warning on its trajectory's energy.", "known_errors": ["Against 15 barriers of small molecules on Ru, Rh, Ir and NiAl, derived from measurements (three are those of functionals that match molecular beams, one of them RPBE), the mean absolute error was 0.41 eV (46% of the mean size) in rev-vdW-DF2, 0.50 (55%) in r²SCAN+rVV10, 0.35 (39%) in optB88-vdW and 0.16 (18%) in RPBE. On average rev-vdW-DF2 put the 7 from the gas 0.56 eV (77%) too low, the 5 splittings on the surface 0.29 eV (31%) too low and the 3 recombinations 0.28 eV (22%) too high. In rev-vdW-DF2, 29 differences between them of over 0.2 eV (0.87 on average) were 58% off, and 86% had the right sign. So rev-vdW-DF2 missed our pass mark (0.2 eV and 25%, with differences under 50% off and 85% right in sign). RPBE met it. Trends between faces are barely tested. No measured case had a halogen, a precursor or a large ligand, or was on Mo or a silicide.", "In all 26 whole reactions that were checked against tabulated enthalpies (of metal halides, carbonyls and RuO₄), all four methods put the way from the gaseous precursor to the film too far uphill, by a mean 1.6 to 1.9 eV a molecule (47% to 57% of the mean size). Their spread doesn't show this error, and how it's shared among the steps is unknown.", "A random 162 steps were searched again on PET-MAD alone, about three times as hard and from another seed. In rev-vdW-DF2 its top was over 0.1 eV lower (about 14% of a typical barrier) in 24, and that much higher in 11. Only 10 of the lower ones were converged saddles that lead to the products, and those were at most 0.5 eV lower.", "As a test of the program alone, VASP made r²SCAN+rVV10 single points on the same structures for 1099 steps of smaller fragments without spin. Its barriers differed from our DFT code's by a mean 0.004 eV (0.6% of their mean size), and by at most 0.03."], "outcome": "The top is a saddle that was converged on DFT's forces, with a negative curvature along its mode. DFT relaxations from its two sides gave the structures before and after it. Those could stop at 0.05 eV/Å, so either may be a shelf and no true minimum.", "top_above_the_reactants_eV": {"rev-vdW-DF2": 0.87, "r²SCAN+rVV10": 0.91, "optB88-vdW": 0.91, "RPBE": 0.98, "range": "0.11 eV, 12% of their mean size (0.04 eV without RPBE)"}, "reaction_energy_eV": {"rev-vdW-DF2": -0.99, "r²SCAN+rVV10": -1.08, "optB88-vdW": -1.06, "RPBE": -0.99, "range": "0.09 eV, 9% of their mean size (0.09 eV without RPBE)", "signs": "agree"}, "rates": {"about": "By transition-state theory, at kT/h over the highest in free energy of the top and the two sides, with no tunnelling, diffusion or count of equivalent paths. Where two fragments meet, a constant is per site, and is to be multiplied by both coverages. The adsorbate's atoms vibrate harmonically on a rigid slab, with imaginary modes and those under 50 cm⁻¹ raised to that, which understates the entropy of what is loosely bound.", "°C": [200, 300, 400], "forward": {"rev-vdW-DF2_zero_point_change_to_the_top_eV": -0.19, "rev-vdW-DF2_prefactor_over_the_top_at_300_°C_per_s": "6.8e+12", "log10_rate_constant_per_s": {"rev-vdW-DF2": [5.6, 6.9, 7.8], "r²SCAN+rVV10": [5.2, 6.6, 7.5], "optB88-vdW": [5.2, 6.6, 7.6], "RPBE": [4.4, 5.9, 7.0], "range": [1.2, 1.0, 0.8], "range_without_RPBE": [0.4, 0.3, 0.3]}}, "backward": {"rev-vdW-DF2_zero_point_change_to_the_top_eV": -0.08, "rev-vdW-DF2_prefactor_over_the_top_at_300_°C_per_s": "1.4e+13", "log10_rate_constant_per_s": {"rev-vdW-DF2": [-5.9, -2.5, -0.1], "r²SCAN+rVV10": [-7.3, -3.6, -1.1], "optB88-vdW": [-7.0, -3.4, -0.9], "RPBE": [-7.0, -3.4, -0.9], "range": [1.4, 1.1, 1.0], "range_without_RPBE": [1.4, 1.1, 1.0]}}}, "in_rev-vdW-DF2": {"apart": {"Ta(NH2)Br*": "Ta to 2 N and 4 Ta; N to 1 Ta", "Ta(NH)Br*": "Ta to 1 N and 4 Ta; N to 2 Ta", "H*": "H to 2 Ta"}, "along_the_path": {"before": {"eV_against_the_top_on_the_structures_mesh": -0.88, "parting_N3–H4_Å": 1.03, "bonded": "Ta to 2 N and 4 Ta; N to 1 Ta"}, "top": {"eV_against_the_top_on_the_structures_mesh": 0.0, "parting_N3–H4_Å": 1.43, "bonded": "Ta to 2 N and 4 Ta; N to 1 Ta; H to 2 Ta"}, "after": {"eV_against_the_top_on_the_structures_mesh": -1.17, "parting_N3–H4_Å": 3.49, "bonded": "Ta to 2 N and 4 Ta; N to 2 Ta; H to 2 Ta"}}, "at_the_top": {"bonds_to_the_slab_Å": {"Ta1–N(s)": [2.06, 2.14], "Ta1–Ta(s)": [2.82, 3.05, 3.18, 3.38], "N3–Ta(s)": [2.14], "H4–Ta(s)": [2.11, 2.25]}, "own_bonds_Å": {"Ta1–Br2": 2.47, "Ta1–N3": 2.01, "N3–H5": 1.02}, "bader_charge_e": 0.03, "bader_charges_e": {"Ta1": 1.61, "Br2": -0.57, "N3": -1.29, "H4": -0.12, "H5": 0.4}, "work_function_eV": {"clean": 4.28, "with_it": 4.54}, "d_band_centre_of_the_bonded_atoms_when_clean_eV": 0.95, "largest_move_of_a_slab_atom_Å": 0.11, "wavenumbers_cm-1": "1313i 22 43 95 118 152 222 246 469 605 642 747 918 1140 3414", "structure_Å": "Ta1 0.00 0.00 1.08; Br2 -0.87 -0.20 3.38; N3 1.79 0.87 1.37; H4 2.10 1.95 0.47; H5 2.37 1.04 2.20; Ta(s) -1.53 0.16 -1.28; Ta(s) 0.45 2.75 -0.84; Ta(s) 0.47 -2.48 -0.85; N(s) 0.52 0.68 -0.88; Ta(s) 2.62 0.14 -0.47; N(s) -1.07 -1.45 0.08"}}, "run_times": ["a search for a fragment's poses with the learned potential PET-MAD (101 atoms): 522 s on 16 vCPUs (AMD EPYC).", "a search for a step's saddles with the learned potential PET-MAD (101 atoms): 1,289 s on 16 vCPUs (Intel Xeon).", "rev-vdW-DF2 search for a saddle and its ends in our DFT code, with the learned potential PET-MAD choosing the steps, 2 runs (101 atoms): 1,647 to 2,618 s each on 16 vCPUs (AMD EPYC, Intel Xeon).", "rev-vdW-DF2 relaxation of a slab in our DFT code (96 atoms): 72 s on 16 vCPUs (AMD EPYC).", "rev-vdW-DF2 single point on a slab in our DFT code, with a search for lower electronic states, 3 runs (96 to 101 atoms): 51 to 1,176 s each on 16 vCPUs (AMD EPYC, Intel Xeon).", "r²SCAN+rVV10 single point on a slab in our DFT code, with a search for lower electronic states, 2 runs (96 to 101 atoms): 514 to 788 s each on 16 vCPUs (Intel Xeon).", "optB88-vdW single point on a slab in our DFT code, with a search for lower electronic states, 2 runs (96 to 101 atoms): 78 to 281 s each on 16 vCPUs (AMD EPYC, Intel Xeon).", "RPBE single point on a slab in our DFT code, with a search for lower electronic states, 2 runs (96 to 101 atoms): 98 to 153 s each on 16 vCPUs (Intel Xeon).", "searches for saddles and their ends with a learned potential, and not DFT (101 atoms): 28 s on one shared H100.", "rev-vdW-DF2 force constants of an adsorbate by finite differences in our DFT code (101 atoms): 1,018 s on 16 vCPUs (AMD EPYC)."]}